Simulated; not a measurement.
{"formula": "C10H18N4O4S3", "space_group": "P-1", "property": "refractive index and optical absorption", "method": {"name": "r²SCAN+rVV10 by independent particles, moved to HSE06's gap, without excitons, local fields, phonons or spin–orbit coupling", "program": "dft", "known_error": "In our tests on three crystals of molecules or rare-gas atoms the refractive index was 6 to 9% too high, partly because their relaxed cells are denser than the measured ones."}, "notes": ["Local fields, which are strong in a molecule or a molecular ion, would lower the index most along its bonds, and can halve the birefringence, though they hardly changed a carbonate's.", "The onsets rest on HSE06's gap, which is too narrow in such crystals, and leave out excitons, which lower a real edge and so take back much of that error, or reverse it. In our two tests, that gap lay 0.3 and 0.4 eV above the measured edge of absorption.", "Coordinates of k are in the reciprocal axes of the conventional cell.", "The remaining notes are on the crystal's structure and ground state.", "In a crystal of molecules, the gap in r²SCAN+rVV10 was typically 35 to 45% narrower than by G₀W₀ in our tests."], "values": {"refractive_index_at_long_wavelengths": 1.71, "electronic_permittivity": 2.91, "refractive_index_at_589_nm": 1.73, "refractive_index_at_589_nm_by_polarisation": {"at 39° from a": 1.67, "nearly perpendicular to the ac plane": 1.72, "at 28° from c": 1.81}, "birefringence_at_long_wavelengths": 0.125, "birefringence_at_589_nm": 0.135, "abbe_number": 36, "onset_of_direct_absorption_at_1_per_μm_eV": 5.19, "onset_above_band_gap_eV": 0.2, "onset_of_direct_absorption_at_10_per_μm_eV": 5.26, "direct_absorption_at_589_nm_per_μm": 0, "efficiency_of_an_ideal_solar_cell_0.5_μm_thick_by_direct_absorption_percent": 0.0}, "structure": {"cell": {"a": 5.627, "b": 11.078, "c": 13.908, "alpha": 113.97, "beta": 102.62, "gamma": 89.79}, "sites": [["C", "2i", 0.017, 0.1583, 0.4896], ["C", "2i", 0.1508, 0.334, 0.9902], ["C", "2i", 0.1296, 0.9317, 0.734], ["C", "2i", 0.2399, 0.4202, 0.3732], ["C", "2i", 0.1804, 0.8984, 0.055], ["C", "2i", 0.239, 0.0919, 0.463], ["C", "2i", 0.2124, 0.7805, 0.9586], ["C", "2i", 0.2699, 0.7259, 0.3063], ["C", "2i", 0.4493, 0.3087, 0.2321], ["C", "2i", 0.4513, 0.3512, 0.8103], ["H", "2i", -0.0378, 0.8895, 0.7403], ["H", "2i", 0.0453, 0.304, 0.9074], ["H", "2i", 0.0586, 0.4013, 0.3188], ["H", "2i", -0.0093, 0.9224, 0.044], ["H", "2i", 0.1121, 0.0323, 0.7401], ["H", "2i", 0.1903, -0.0072, 0.3979], ["H", "2i", 0.2643, 0.4261, 0.0159], ["H", "2i", 0.2679, 0.2581, -0.0028], ["H", "2i", 0.2687, 0.3415, 0.4013], ["H", "2i", 0.2545, 0.5157, 0.4418], ["H", "2i", 0.2253, 0.8787, 0.1275], ["H", "2i", 0.3471, 0.1489, 0.4367], ["H", "2i", 0.2808, 0.9312, 0.798], ["H", "2i", 0.2983, 0.9836, 0.0671], ["H", "2i", 0.3498, 0.0848, 0.5351], ["H", "2i", 0.3375, 0.2582, 0.7821], ["H", "2i", 0.3401, 0.4336, 0.8352], ["H", "2i", 0.3992, 0.6402, 0.1217], ["O", "2i", 0.1831, 0.7911, 0.2573], ["O", "2i", 0.2023, 0.7246, 0.3934], ["O", "2i", 0.3339, 0.2053, 0.2098], ["O", "2i", 0.3867, 0.675, 0.8216], ["N", "2i", 0.0135, 0.2063, 0.5905], ["N", "2i", 0.4296, 0.4257, 0.3169], ["N", "2i", 0.3716, 0.798, 0.9106], ["N", "2i", 0.4505, 0.6442, 0.2777], ["S", "2i", 0.0461, 0.6274, 0.9167], ["S", "2i", 0.2157, 0.8285, 0.6102], ["S", "2i", 0.3983, 0.4315, 0.6458]], "relaxed_in": "r²SCAN+rVV10", "starting_structure": "a measured one from the Crystallography Open Database"}, "ground_state": {"method": "r²SCAN+rVV10", "program": "dft", "energy_above_hull_meV_per_atom": 290, "magnetic_order": "none"}, "notes_on_the_results": {"notes": ["Every transition is moved up by 1.01 eV, which makes the least direct gap 5.04 eV, as in HSE06. The band gap in HSE06 is 4.99 eV, and without phonons nothing is absorbed between the two.", "The transition across r²SCAN+rVV10's least direct gap, at a point near k = (0, 0.33, 0), is weak: its Kane energy 2|p|²/m is 0.01 eV, as a mean over polarisations. The first transition at that point whose mean Kane energy is 1 eV or more lies 0.21 eV higher.", "Some polarisation reaches 1 per μm at 5.15 eV, and at 5.42 eV all of them do, a spread of 0.27 eV. The first polarisation lies at 34° from a and the last at 25° from b, 81° apart.", "Up to 12 eV, the mean ε₂, smoothed by 0.1 eV, has peaks of 2.6 at 5.5 eV, 1.3 at 6.3 eV and 2.5 at 7.2 eV.", "The remaining notes are on the crystal's structure and ground state.", "Its volume ends 7% smaller than in the measured structure from which it began. The calculation leaves out thermal and zero-point expansion."]}, "run_times": {"this_property": ["HSE06 single point with band energies (78 atoms, 12 k-points, bands at 7 k-points): 58 s on 32 vCPUs (Intel Xeon).", "r²SCAN+rVV10 single point with independent-particle optics (78 atoms, 24 k-points, 12-point k-mesh for the optics, 307 bands, k·p interpolation between the k-points): 82 s on 16 vCPUs (Intel Xeon).", "r²SCAN+rVV10 single point with independent-particle optics (78 atoms, 24 k-points, 1 k-point for the optics, 117 empty bands): 84 s on 16 vCPUs (Intel Xeon).", "Together these used 75 vCPU-minutes."]}}